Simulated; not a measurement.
{"formula": "Cd2ZnSe3", "space_group": "Imm2", "property": "dielectric response", "method": {"name": "r²SCAN perturbation theory for the field, and r²SCAN+rVV10 finite displacements for the vibrations, at 0 K", "program": "dft", "known_error": "In our tests against measurements, in r²SCAN, electronic permittivities of main-group and closed-shell compounds were typically 4% too high (65 crystals), and static ones under 20 were 4% off (85, mostly measured at room temperature)."}, "notes": ["In our tests on crystals that have gaps under 1.5 eV and no Pb or Bi, the electronic permittivity was up to 40% off.", "The indices and the reflectance, at normal incidence, hold well below the gap and above the vibrations, and the polarisability is by Clausius and Mossotti's relation. A single permittivity is a mean over directions, and the single index and the reflectance follow from the mean electronic permittivity. The principal indices are listed lowest first, and the birefringence is their spread.", "Tensors have x along a and y in the plane of a and b, and a Born tensor is that of the atom at its site's listed position, with a row for each direction of the field. An element's sites are numbered in the structure's order.", "The listed frequencies are harmonic, at Γ and transverse, with each degenerate set given once. Stability away from Γ wasn't calculated.", "The static permittivity is for a cell that keeps its shape, so it leaves out any part from a piezoelectric strain.", "The remaining notes are on the crystal's structure and ground state.", "The gap in r²SCAN+rVV10 is typically 20 to 30% too narrow, by our tests."], "caution": "Some of these results are doubtful; see the notes after them.", "values": {"static_permittivity": 9.81, "electronic_permittivity": 6.52, "ionic_permittivity": 3.29, "refractive_index": 2.55, "principal_refractive_indices": [2.547, 2.556, 2.558], "birefringence": 0.011, "reflectance_below_the_gap": 0.191, "electronic_polarisability_Å3_per_formula_unit": 24.4, "static_permittivity_tensor": [[9.9, 0, 0], [0, 9.82, 0], [0, 0, 9.72]], "electronic_permittivity_tensor": [[6.49, 0, 0], [0, 6.54, 0], [0, 0, 6.53]], "born_charges_e": [{"site": "Cd", "mean": 2.22, "tensor": [[2.15, 0, 0], [0, 2.22, -0.02], [0, 0.04, 2.28]]}, {"site": "Zn", "mean": 2.11, "tensor": [[2.22, 0, 0], [0, 2.13, 0], [0, 0, 1.99]]}, {"site": "Se1", "mean": -2.18, "tensor": [[-2.34, 0, 0], [0, -2.04, 0], [0, 0, -2.15]]}, {"site": "Se2", "mean": -2.18, "tensor": [[-2.09, 0, 0], [0, -2.27, 0.09], [0, 0.08, -2.2]]}], "infrared_active_frequencies_cm-1": [54, 67, 73, 138, 144, 170, 174, 179, 183, 188, 194, 210, 215], "permittivity_that_each_adds": [0.02, 0.01, 0.02, 0.13, 0.08, 0.15, 0.92, 0.74, 0.65, 0.13, 0.19, 0.11, 0.15], "other_optical_frequencies_cm-1": [41, 181], "highest_polar_longitudinal_frequency_cm-1": 233}, "structure": {"cell": {"a": 4.179, "b": 12.61, "c": 5.976}, "sites": [["Cd", "4d", 0, 0.3367, 0], ["Zn", "2a", 0, 0, 0.0014], ["Se", "2b", 0, 0.5, 0.7237], ["Se", "4d", 0, 0.1586, 0.7676]], "relaxed_in": "r²SCAN+rVV10", "starting_structure": "a calculated one from the Alexandria database"}, "ground_state": {"method": "r²SCAN+rVV10", "program": "dft", "energy_above_hull_meV_per_atom": 8, "magnetic_order": "none"}, "notes_on_the_results": {"notes": ["The least direct gap is only 1.18 eV in r²SCAN, whose gaps are usually too narrow, so the electronic permittivity and the figures that follow from it may be too large. In our tests r²SCAN's ε∞ was 7% above measurement in GaAs, but 29% in Cu₂O, whose band edge has d states.", "Of the 3.29 that the ions add to the mean permittivity, 0.92 comes from the vibration at 174 cm⁻¹ (kinetic energy 60% Se and 34% Cd), 0.74 from that at 179 cm⁻¹ (68% Se and 22% Cd) and 0.65 from that at 183 cm⁻¹ (55% Se, 26% Cd and 19% Zn). The lowest vibration that adds 0.1 or more is at 138 cm⁻¹ (60% Cd, 21% Se and 18% Zn), and adds 0.13. The polar vibrations' mean frequency, weighted by what each adds and taken over inverse squares, is 177 cm⁻¹. That leaves out those under 138 cm⁻¹, which together add only 0.04.", "The lowest optical vibration's kinetic energy is 70% Cd and 30% Se, and the highest one's 64% Se and 31% Zn."]}, "run_times": {"this_property": ["r²SCAN+rVV10 finite-difference Γ-point phonons with their ground state (6 atoms, 144 k-points): 4.8 min on 4 vCPUs (AMD EPYC 7R43).", "r²SCAN DFPT permittivity and Born charges with their ground state (6 atoms, 144 k-points, 576-point k-mesh for the density and further k-points of its own for the field's response): 4.2 min on 4 vCPUs (Intel Xeon 6975P-C).", "Together these used 36 vCPU-minutes."]}}